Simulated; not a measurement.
{"material": "amorphous Hf₈₅Si₁₅ oxynitride with 22% N", "nominal_atomic_percent": {"Hf": 30.34, "N": 14.15, "O": 50.16, "Si": 5.35}, "how_its_cells_were_made": "The learned potential PET-MAD-S 1.6 cooled 6 melts of about 99 atoms (starting temperature 4300 to 4500 K) at 95 to 290 K/ps, with its pressure corrected to DFT's, to 45% of their starting temperature, and then to 300 K in a few ps. VASP, in r²SCAN+rVV10 without spin, then relaxed each glass's atoms and volume at 0 K. Springs kept the hot anions from pairing. So fast a quench leaves more disorder than a real glass has, and the composition may really crystallise or unmix.", "cell": "Number 2 of 6. One cell's values scatter about the glass's.", "atoms_in_the_cell": {"Hf": 30, "N": 14, "O": 51, "Si": 6}, "structure": {"method": "A learned potential's quench, last relaxed in r²SCAN+rVV10 by our DFT code.", "cubic_cell_side_angstrom": 10.782, "positions_angstrom": {"Hf": [[0.26, 7.77, 2.45], [1.58, 10.45, 8.13], [2.64, 5.79, 0.86], [3.65, 0.65, 2.86], [10.57, 2.75, 8.86], [6.4, 4.55, 6.71], [3.61, 9.31, 0.7], [10.31, 4.15, 0.96], [7.27, 1.31, 9.18], [9.2, 2.51, 3.45], [9.18, 0.98, 6.36], [0.63, 10.22, 4.76], [1.31, 7.46, 6.12], [7.19, 0.51, 1.49], [5.92, 3.79, 10.46], [4.51, 2.04, 8.01], [1.71, 4.6, 3.6], [9.09, 9.11, 9.93], [5.78, 7.0, 0.21], [6.26, 1.8, 4.82], [0.21, 0.17, 1.08], [1.84, 2.37, 6.4], [2.41, 2.43, 0.11], [7.66, 5.38, 3.08], [3.22, 5.17, 8.65], [3.71, 9.64, 5.5], [9.86, 4.94, 6.05], [4.14, 7.27, 3.36], [8.62, 6.08, 9.05], [6.99, 9.36, 4.6]], "N": [[4.56, 8.78, 7.27], [1.81, 9.43, 6.28], [9.12, 6.94, 2.71], [2.37, 0.63, 1.21], [3.02, 3.82, 1.69], [6.33, 3.07, 8.54], [3.3, 7.49, 5.28], [5.17, 8.71, 10.14], [8.25, 5.15, 7.34], [8.36, 8.12, 8.31], [9.06, 1.49, 8.34], [5.0, 5.84, 7.38], [0.15, 3.47, 6.99], [4.03, 7.29, 1.26]], "O": [[7.32, 0.18, 5.81], [6.59, 7.03, 2.22], [4.22, 2.56, 10.01], [4.46, 5.35, 10.29], [2.61, 6.6, 7.45], [1.89, 4.24, 10.02], [5.3, 2.75, 6.24], [0.87, 5.57, 5.12], [4.01, 5.14, 3.64], [8.55, 4.0, 1.85], [6.97, 2.13, 0.23], [8.16, 2.5, 5.42], [10.73, 10.38, 9.9], [10.1, 1.03, 4.46], [5.18, 0.1, 4.49], [3.11, 3.48, 7.57], [3.54, 9.31, 2.89], [7.04, 5.48, 10.15], [0.58, 9.88, 2.74], [7.93, 7.93, 5.53], [10.27, 7.21, 10.02], [7.29, 1.76, 3.08], [2.42, 0.39, 4.44], [5.18, 0.05, 1.49], [5.59, 0.24, 8.51], [10.13, 6.98, 6.71], [7.57, 9.46, 2.63], [9.63, 8.98, 1.21], [5.81, 4.35, 1.81], [2.19, 6.64, 9.84], [1.5, 8.54, 0.51], [6.59, 4.84, 4.7], [1.58, 1.69, 8.88], [2.1, 6.64, 2.84], [1.02, 8.51, 8.48], [3.27, 0.76, 6.99], [2.29, 3.14, 4.71], [0.53, 0.78, 6.64], [9.66, 9.66, 6.3], [5.42, 8.34, 4.51], [0.58, 5.77, 1.3], [9.32, 1.08, 1.8], [9.71, 4.39, 9.8], [0.25, 3.39, 2.78], [9.17, 4.5, 4.26], [7.75, 7.86, 0.24], [0.38, 8.17, 4.42], [7.76, 10.54, 10.46], [3.25, 10.12, 9.37], [4.72, 2.45, 3.36], [0.28, 2.34, 0.25]], "Si": [[1.02, 7.75, 9.89], [4.46, 3.92, 2.65], [4.12, 7.16, 6.79], [8.19, 8.05, 1.84], [8.98, 8.2, 6.75], [4.74, 9.56, 8.76]]}}, "density": {"method": "The volume that VASP's r²SCAN+rVV10 gave after the learned potential's quench.", "known_error": "It was 4% from the measured density (root mean square) in 45 oxide glasses and dense films.", "g_per_cm3": 8.66}, "thermal_conductivity": {"method": "Calculated by the harmonic theory of Allen and Feldman, in r²SCAN+rVV10 without spin, by our plane-wave PAW DFT code. That relaxed the cell's atoms again at its volume, to 0.003 eV/Å, and found its force constants by perturbation theory, at 500 eV and Γ. They were interpolated to 4×4×4 wavevectors, with the long-ranged forces of the Born charges. A mode's diffusivity sums its couplings to the others by the heat flux, and we gave that sum's delta function a Gaussian's standard deviation of 1.2 meV, which is four spacings of the lower half of the modes. The modes have Bose–Einstein statistics, and the structure is frozen at every temperature. Anharmonicity, the long free paths of sound waves, any electrons' heat and a film's interfaces are left out.", "known_error": "It usually reads low, and it failed its check on films. For about 55 bulk oxide glasses at room temperature, it gave a median 0.8 of the measured value, and 0.65 to 1.1 for eight in ten. About a quarter of those were measured as diffusivities, which we multiplied by our own heat capacities. For 19 oxide and nitride films the median was 0.8 too, but that range was 0.5 to 1.6, and it predicted the changes between one laboratory's films no better than assuming none. In–Zn and In–Ga–Zn oxides read 0.45 to 0.75, and no oxide of Hf or Zr could be checked. Other temperatures are nearly unchecked, and the cold values can be much lower still, as Si₃N₄'s was at 100 K.", "at_300_k_w_per_m_k": 0.758, "along_x_y_and_z_at_300_k_w_per_m_k": [0.733, 0.765, 0.774], "by_temperature_w_per_m_k": {"100 K": 0.379, "150 K": 0.515, "200 K": 0.62, "250 K": 0.699, "300 K": 0.758, "400 K": 0.833, "500 K": 0.876, "600 K": 0.902}}, "dielectric_response": {"method": "Perturbation theory in r²SCAN+rVV10 by our DFT code, on a shifted 2×2×2 mesh, with the ions' part from the harmonic modes at Γ. One soft mode can dominate that part in a cell.", "known_error": "These weren't themselves checked against measurements. In 356 oxide cells both constants were a median 2% above those of a method in VASP, whose static constant erred by about 25% against measured oxides. That one was 1.6 to 1.8 times too high for five of nine films with much La or Zr, and only 0.4 to 0.6 of the four highest measured constants, those of Nb₂O₅, SrTa₂O₆, LaLuO₃ and a bismuth borate.", "electronic_dielectric_constant": 4.66, "static_dielectric_constant": 19.5, "mean_born_charges_e": {"Hf": 4.9, "N": -2.95, "O": -2.49, "Si": 3.52}}, "notes_on_the_results": {"remarks": ["1 of the 6 melts showed Bragg peaks at first, and ended amorphous only when cooled again, faster."]}, "run_times": ["r²SCAN+rVV10 relaxation, perturbation theory with a field and Allen–Feldman sums in our DFT code (101 atoms): 917 s on 16 vCPUs (AMD EPYC)."]}